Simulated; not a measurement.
{"formula": "Rb3Ac2PuSe6", "space_group": "C2/m", "property": "relaxed structure and formation energy", "method": {"name": "r²SCAN+rVV10", "program": "dft", "known_error": "On compounds of Pa to Cm in our tests, with or without rVV10, it missed over 50 measured formation enthalpies by 0.07 to 0.08 eV per atom and 147 volumes by 2.2% on average."}, "notes": ["A learned potential took the relaxation's first steps, and DFT finished it. No distortion of lower symmetry was looked for, except any that an order of spins or orbitals brings, so the crystal may be unstable against one.", "The values with spin–orbit coupling rest on a further run, with no atom moved and the spins started along c. All the others leave it out. With Pa to Cm we haven't tested the coupling's effect on the formation energy against measurement, and it can differ much between functionals and between programs.", "The hull is built from a list of measured and predicted phases of these elements, in the same method. Most of those were relaxed by a learned potential and then loosely by DFT, which in a few left the potential's cell as it was.", "In our tests the cohesive energies of Th to Cm missed by up to 1 eV per atom.", "The density takes Pu's mass number as 244.", "A label such as Rb1 counts that element's sites, in the structure's order.", "The formation energy is relative to bcc Rb, fcc Ac, distorted δ-Pu (not its usual form, antiferromagnetic in r²SCAN+rVV10, unlike the real metal) and trigonal Se.", "Our list of phases has no other structure of this formula, so none was compared.", "A partly filled 5f shell has several states in r²SCAN, and a calculation can end in one that is up to 0.1 eV per atom above the lowest, with another gap and another ranking of the magnetic orders.", "The moments on plutonium are the spins alone, without the orbital moment, which opposes the spin and is usually as large or larger. The real moments on plutonium, and their order, may be quite different, or they may vanish. With five 5f electrons plutonium's real moment is about 1 μB at most, and with six it is zero, so a larger spin here doesn't mean a larger real moment.", "Actinium and plutonium have no stable isotopes, so this crystal is radioactive.", "With spin–orbit coupling a gap in r²SCAN+rVV10 is usually too narrow, so it needn't be nearer the real one than the gap without.", "r²SCAN+rVV10 can choose the wrong magnetic order, or give one to a crystal that really has none."], "caution": "Some of these results are doubtful; see the notes after them.", "structure": {"cell": {"a": 7.8, "b": 13.466, "c": 8.313, "beta": 108.23}, "sites": [["Rb", "2a", 0, 0, 0], ["Rb", "4g", 0, 0.3315, 0], ["Ac", "4h", 0, 0.1664, 0.5], ["Pu", "2d", 0, 0.5, 0.5], ["Se", "4i", 0.2492, 0, 0.7073], ["Se", "8j", 0.2289, 0.3402, 0.7067]], "relaxed_in": "r²SCAN+rVV10", "before_relaxation": {"source": "a calculated one from the Alexandria database", "space_group": "C2/m", "cell": {"a": 7.852, "b": 13.596, "c": 8.424, "beta": 108.14}, "sites": [["Rb", "2a", 0, 0, 0], ["Rb", "4g", 0, 0.3324, 0], ["Ac", "4h", 0, 0.1665, 0.5], ["Pu", "2d", 0, 0.5, 0.5], ["Se", "4i", 0.2484, 0, 0.7029], ["Se", "8j", 0.2275, 0.3402, 0.7031]]}}, "values": {"formation_energy_eV_per_atom": -1.995, "energy_above_hull_meV_per_atom": 7, "cohesive_energy_eV_per_atom": 4.5, "band_gap_eV": 1.0, "gap_is_direct": true, "least_direct_gap_eV": 1.0, "density_g_per_cm3": 5.72, "volume_Å3_per_atom": 34.55, "magnetic_order": "ferromagnetic", "kind_of_order_is_decided_in_this_method": false, "net_moment_μB_per_formula_unit": 5.0, "formation_energy_with_spin_orbit_eV_per_atom": -1.986, "band_gap_with_spin_orbit_eV": 0.85, "dimensions_of_bonding": 3, "is_polar": false, "nearest_neighbours_Å": {"Pu–Se": 2.98, "Ac–Se": 3.11, "Rb–Se": 3.44}, "neighbours": {"Rb1": "6 Se (4 at 3.44 and 2 at 3.56 Å) [RbSe₆ octahedron, angles 78 to 102°]", "Rb2": "6 Se (4 at 3.45 and 2 at 3.54 Å) [RbSe₆ octahedron, angles 78 to 100°]", "Ac": "6 Se (4 at 3.11 and 2 at 3.12 Å) [AcSe₆ octahedron, angles 83 to 95°]", "Pu": "6 Se at 2.98 Å [PuSe₆ octahedron]", "Se1": "1 Pu at 2.98 Å, 2 Ac at 3.11 Å and 3 Rb (2 at 3.45 and 1 at 3.56 Å)", "Se2": "1 Pu at 2.98 Å, 2 Ac at 3.11 and 3.12 Å and 3 Rb (1 at 3.44, 1 at 3.45 and 1 at 3.54 Å)"}, "lowest_mixture_of_other_formulas": [{"formula": "RbAcSe2", "space_group": "R-3m", "share_of_atoms": 0.667, "formation_energy_eV_per_atom": -2.092, "structure_is_by_analogy": true}, {"formula": "RbPuSe2", "space_group": "R-3m", "share_of_atoms": 0.333, "formation_energy_eV_per_atom": -1.82, "structure_is_by_analogy": true}], "energy_above_that_mixture_meV_per_atom": 7}, "notes_on_the_results": {"notes": ["Through its 6 Se, Ac shares edges with 3 Ac and 3 Pu. Through its 6 Se, Pu shares edges with 6 Ac. That count leaves out Rb.", "The magnetic order is undecided, since the lowest states are too close to rank with confidence.", "The band gap is direct, at a point near k = (0, 0.79, 0). Both edges of the gap belong to the majority spin. r²SCAN puts the filled 5f levels of plutonium too high and the empty ones too low, so the real gap may be much wider than r²SCAN's. Here k is in the reciprocal axes of the conventional cell."]}, "run_times": {"relaxation_and_ground_state": ["The learned potential PET-OMat, first guess at the structure, which DFT may not use (12 atoms): 8 s on 4 vCPUs (AMD EPYC).", "r²SCAN+rVV10 single point, 4 runs (12 atoms, spin-polarised): from 2.2 min (3×3×3 k-mesh, light settings) to 5.0 min (3×3×3 k-mesh) on 4 vCPUs (Intel Xeon), summing to 13 min.", "r²SCAN+rVV10 single point, 12 runs (spin-polarised): from 25 s (24 atoms, 12 k-points, light settings) to 9.7 min (24 atoms, 96 k-points) on 16 vCPUs, summing to 31 min.", "r²SCAN+rVV10 single point, 3 runs (spin-polarised): from 12 min (24 atoms, 60 k-points) to 74 min (48 atoms, 48 k-points) on 32 vCPUs (Intel Xeon), summing to 2.3 h.", "r²SCAN+rVV10 relaxation, 2 runs (spin-polarised): 83 s (12 atoms, 45 k-points, 5 steps) and 91 s (24 atoms, 12 k-points, 2 steps) on 16 vCPUs (AMD EPYC).", "r²SCAN+rVV10 relaxation, 2 runs (spin-polarised, 4 steps): 45 min (24 atoms, 60 k-points) and 1.7 h (48 atoms, 8 k-points) on 32 vCPUs (Intel Xeon).", "r²SCAN+rVV10 relaxation, with its SCF unconverged (48 atoms, 8 k-points, spin-polarised): 32 min on 16 vCPUs (Intel Xeon).", "r²SCAN+rVV10 single point, with its SCF unconverged (48 atoms, 48 k-points, spin-polarised): 50 min on 32 vCPUs (Intel Xeon).", "r²SCAN+rVV10 single point, with its SCF unconverged (24 atoms, 96 k-points, spin-polarised): 31 min on 16 vCPUs (Intel Xeon).", "r²SCAN+rVV10 single point, out of memory (48 atoms, 48 k-points, spin-polarised): 4 s on 32 vCPUs (Intel Xeon).", "r²SCAN+rVV10 single point with band energies, 3 runs (12 atoms, spin-polarised): from 32 s (3×3×3 k-mesh, bands at 18 k-points) to 4.0 min (192 k-points, bands at 81 k-points) on 16 vCPUs, summing to 8.3 min.", "r²SCAN+rVV10+SOC single point with band energies, 2 runs (12 atoms, 3×3×3 k-mesh): 2.1 min (bands at 18 k-points) and 22 min (with a search for the band edges over many further k-points) on 16 vCPUs.", "Together these used 216 vCPU-hours."]}}